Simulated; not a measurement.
{"formula": "CaAc2ZrO6", "space_group": "P2_1/c", "property": "relaxed structure and formation energy", "method": {"name": "r²SCAN", "program": "dft", "known_error": "On oxides and halides in our tests, it missed measured formation enthalpies by 0.07 eV per atom and volumes by 1% on average."}, "notes": ["A learned potential took the relaxation's first steps, and DFT finished it. No distortion of lower symmetry was looked for, except any that an order of spins or orbitals brings, so the crystal may be unstable against one.", "The values with spin–orbit coupling rest on a further run, with no atom moved. All the others leave it out.", "The hull is built from a list of measured and predicted phases of these elements, in the same method. Most of those were relaxed by a learned potential and then loosely by DFT, which in a few left the potential's cell as it was.", "In our tests the cohesive energies of 22 transition metals missed by 0.4 eV per atom on average, and a compound carries its elements' errors in proportion.", "A label such as O1 counts that element's sites, in the structure's order.", "The formation energy is relative to fcc Ca, fcc Ac, ω-Zr (lower in r²SCAN than its usual form) and O₂ molecules.", "Our list of phases has no other structure of this formula, so none was compared.", "Actinium has no stable isotope, so this crystal is radioactive.", "The gap in r²SCAN is typically 20 to 30% too narrow, by our tests."], "structure": {"cell": {"a": 5.931, "b": 6.092, "c": 10.335, "beta": 125}, "sites": [["Ca", "2a", 0, 0, 0], ["Ac", "4e", 0.2362, 0.0473, 0.7484], ["Zr", "2d", 0.5, 0, 0.5], ["O", "4e", 0.1618, 0.1894, 0.4479], ["O", "4e", 0.2523, 0.7155, 0.4398], ["O", "4e", 0.3687, 0.042, 0.2636]], "relaxed_in": "r²SCAN", "before_relaxation": {"source": "a calculated one from the Alexandria database", "space_group": "P2_1/c", "cell": {"a": 5.961, "b": 6.149, "c": 10.408, "beta": 124.85}, "sites": [["Ca", "2a", 0, 0, 0], ["Ac", "4e", 0.2341, 0.0494, 0.7477], ["Zr", "2d", 0.5, 0, 0.5], ["O", "4e", 0.1577, 0.1882, 0.4459], ["O", "4e", 0.2493, 0.7146, 0.4358], ["O", "4e", 0.3744, 0.0471, 0.2638]]}}, "values": {"formation_energy_eV_per_atom": -3.645, "energy_above_hull_meV_per_atom": 0, "cohesive_energy_eV_per_atom": 6.83, "band_gap_eV": 4.98, "gap_is_direct": false, "least_direct_gap_eV": 5.07, "density_g_per_cm3": 7.4, "volume_Å3_per_atom": 15.3, "magnetic_order": "none", "formation_energy_with_spin_orbit_eV_per_atom": -3.642, "band_gap_with_spin_orbit_eV": 4.96, "least_direct_gap_with_spin_orbit_eV": 5.05, "dimensions_of_bonding": 3, "is_polar": false, "nearest_neighbours_Å": {"Zr–O": 2.1, "Ca–O": 2.32, "Ac–O": 2.48}, "neighbours": {"Ca": "6 O (2 at 2.32 and 4 at 2.33 Å) [CaO₆ octahedron, angles 87 to 93°]", "Ac": "8 O at 2.48 to 3.07 Å [2 more O at 3.56 to 3.66 Å]", "Zr": "6 O (2 at 2.10, 2 at 2.11 and 2 at 2.12 Å) [ZrO₆ octahedron]", "O1": "1 Zr at 2.10 Å, 1 Ca at 2.32 Å and 3 Ac (1 at 2.50, 1 at 2.84 and 1 at 3.00 Å)", "O2": "1 Zr at 2.12 Å, 1 Ca at 2.33 Å and 3 Ac (1 at 2.50, 1 at 2.79 and 1 at 3.07 Å)", "O3": "1 Zr at 2.11 Å, 1 Ca at 2.33 Å and 2 Ac at 2.48 and 2.60 Å"}, "shortest_distances_of_other_pairs_Å": {"Ca–Ac": 3.47, "Ac–Zr": 3.49}, "lowest_mixture_of_other_formulas": [{"formula": "Ac2Zr2O7", "space_group": "Fd-3m", "share_of_atoms": 0.55, "formation_energy_eV_per_atom": -3.772, "structure_is_by_analogy": true}, {"formula": "Ac2O3", "space_group": "P-3m1", "share_of_atoms": 0.25, "formation_energy_eV_per_atom": -3.6, "structure_is_from": "the Materials Project"}, {"formula": "CaO", "space_group": "Fm-3m", "share_of_atoms": 0.2, "formation_energy_eV_per_atom": -3.219, "structure_is_from": "the Materials Project"}], "energy_above_that_mixture_meV_per_atom": -27}, "notes_on_the_results": {"notes": ["Through its 6 O, Ca shares faces with 2 Ac, edges with 4 Ac, and corners with 2 Ac and 6 Zr. Through its 8 O, Ac shares faces with 1 Ca and 1 Zr, edges with 2 Ca, 4 Ac and 2 Zr, and corners with 1 Ca, 6 Ac and 1 Zr. Through its 6 O, Zr shares faces with 2 Ac, edges with 4 Ac, and corners with 6 Ca and 2 Ac.", "No moments survive from a start with parallel spins.", "The band gap is indirect, from a point near k = (0.33, 0, −0.35) to Γ. The least direct gap lies at a point near k = (0.2, 0, −0.2). Here k is in the reciprocal axes of the conventional cell."]}, "run_times": {"relaxation_and_ground_state": ["The learned potential PET-MAD, first guess at the structure, which DFT may not use (20 atoms): 17 s on 4 vCPUs (AMD EPYC).", "r²SCAN single point, 2 runs (20 atoms): 9 s (24 k-points) and 46 s (36 k-points, spin-polarised) on 4 vCPUs (AMD EPYC).", "r²SCAN single point (20 atoms, 126 k-points): 8 s on 16 vCPUs (AMD EPYC).", "r²SCAN relaxation (20 atoms, 36 k-points, 8 steps): 31 s on 16 vCPUs (AMD EPYC).", "r²SCAN single point with band energies, 2 runs (20 atoms, 36 k-points): 13 s (bands at 34 k-points) and 16 s (bands at 97 k-points) on 16 vCPUs.", "r²SCAN single point with band energies (20 atoms, 36 k-points, bands at 10 k-points): 15 s on 4 vCPUs (AMD EPYC).", "r²SCAN+SOC single point with band energies (20 atoms, 24 k-points, bands at 14 k-points): 81 s on 16 vCPUs (Intel Xeon).", "Together these used 46 vCPU-minutes."]}}